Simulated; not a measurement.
{"material": "Ag(001) on TiO₂(110) (rutile structure)", "family": "metal films on oxides and halides", "design": {"metal": "Ag(001)", "substrate": "TiO2(110)"}, "interface": "Ag(001) on TiO₂(110) (rutile structure)", "metal_structure": "fcc", "model": "A clean film on a clean face, at 0 K. It is strained to a common cell with at least six of its atoms to a layer, and never to a smaller one or a multiple of that, even where the two lattices match, so it usually meets the face at many different sites. The work of adhesion is the work to part them, or twice the metal's surface energy if that is less. The contact angle follows from it by the Young–Dupré equation.", "method": "r²SCAN+rVV10 with PAW, in the DFT code. The film was then moved to slabs of six and of seven layers, relaxed beforehand in the face's smallest cell. The work to part is the mean on those two, and the DFT structure and the distances are on seven layers. The ceramic's surface energy is the mean for slabs of six and of seven layers, which give 0.87 and 0.96 J/m², by r²SCAN+rVV10, with its own PAW datasets and a smooth cutoff centred on 540 eV. Those two had every atom free, 0.05 eV of smearing and a dipole correction. Each material's crystal, the ceramic's surface energy, the metal's and an insulator's band edges were calculated once beforehand, and aren't among this design's timed runs. The crystals and edges are from the DFT code, and a surface energy whose method isn't given above is from the DFT code.", "check_against_measurements": {"summary": "The work of adhesion was compared with published wetting, mostly read at second hand (Harding 1970, Ogino 1973, Li 1992, Gladkikh 2015, and others). Nearly all is of liquid drops, whose works were divided by 0.78, the median ratio of the liquids' measured tensions to the calculated surface energies. On 46 pairs, changes were 0.73 J/m² off, against 0.84 for predicting none, but changes of substrate alone were no better than predicting none, and Fe, Co and Ni on silica came out about 1 J/m² too low. So the least change is supported only for a change of metal. A single contact angle, fitted to all pairs, does better, at 0.60. Pairs that reacted in the laboratory were left out, though some are allowed here, such as Ti on MgO. The angle was not scored, and the height and the barrier are unchecked. Three pairs that were found later, on Y₂O₃ and BaTiO₃, were missed by 0.4 to 0.6 J/m², and leave those figures nearly as they are. Only 16 of the listed crystals were compared, so the rest are unchecked, as are films of Sb, Bi and compounds.", "properties": {"work of adhesion": {"bar": "missed, with an error in a change of 0.73 J/m² where at most 0.45 was allowed, and 73% of signs right where 80% were needed", "least_change_taken_as_resolved": "0.8 J/m²"}}, "failed": {"a work of adhesion's change between two substrates": "an error in a change of 0.68 J/m², against a bar of 0.45 and 0.60 for predicting no change"}}, "warnings": ["There is no Hubbard U, and no spin unless the metal is a magnet, so electrons that pass to the oxide's cations are poorly described."], "caution": "Some of these results are doubtful; see the notes after them.", "work_of_adhesion_J_per_m2": 0.79, "work_to_part_J_per_m2": 0.79, "work_to_part_before_sides_relax_J_per_m2": null, "work_to_part_by_PET_MAD_J_per_m2": null, "given_back_as_sides_relax_J_per_m2": null, "contact_angle_degrees": 113, "metal_surface_energy_J_per_m2": 1.29, "ceramic_surface_energy_mean_of_both_faces_J_per_m2": 0.91, "first_layer_above_highest_ceramic_atom_angstrom": 1.92, "first_layer_to_nearest_ceramic_atom": {"Ag–O": {"least_angstrom": 2.27, "mean_angstrom": 2.71, "film_atoms": 9, "film_atoms_near_the_least": 6, "near_means_within_angstrom": 0.35}, "Ag–Ti": {"least_angstrom": 3.33, "mean_angstrom": 3.45, "film_atoms": 9, "film_atoms_near_the_least": 9, "near_means_within_angstrom": 0.35}}, "in_the_top_angstrom_of_a_cell_of_the_bare_face": "1 O", "area_angstrom2": 76.5, "film_principal_strains": [0.0603, -0.0343], "angle_as_laid_between_film_shortest_in_plane_bond_and_face_shortest_repeat_degrees": 47.7, "k_mesh": [3, 3, 1], "electron_barrier_with_HSE06_edges_eV": null, "ceramic_HSE06_gap_on_its_mesh_eV": 3.39, "barrier_range_over_the_middle_atoms_eV": null, "barrier_definition": "The bulk's HSE06 conduction edge, lined up on the electrostatic potential at the slab's middle atoms, less the slab's r²SCAN+rVV10 Fermi level. The range is the span of those atoms' line-ups. That span is between single sites of a thin, relaxed slab, and isn't the mean's error. In 173 test designs the innermost atoms alone moved the mean by at most about 0.25 eV.", "bulk_HSE06_and_r2SCAN_edges_seconds_on_16_CPUs": 7, "structure_relaxed_by_PET_MAD": {"cell_angstrom": [[-6.482, 5.904, 0.0], [-6.482, -5.904, 0.0], [0.0, 0.0, 28.12]], "elements": ["O", "O", "O", "O", "Ti", "Ti", "Ti", "Ti", "Ti", "Ti", "Ti", "Ti", "O", "O", "O", "O", "O", "O", "O", "O", "O", "O", "O", "O", "O", "O", "O", "O", "Ti", "Ti", "Ti", "Ti", "Ti", "Ti", "Ti", "Ti", "O", "O", "O", "O", "O", "O", "O", "O", "O", "O", "O", "O", "O", "O", "O", "O", "Ti", "Ti", "Ti", "Ti", "Ti", "Ti", "Ti", "Ti", "O", "O", "O", "O", "O", "O", "O", "O", "O", "O", "O", "O", "Ag", "Ag", "Ag", "Ag", "Ag", "Ag", "Ag", "Ag", "Ag", "Ag", "Ag", "Ag", "Ag", "Ag", "Ag", "Ag", "Ag", "Ag", "Ag", "Ag", "Ag", "Ag", "Ag", "Ag", "Ag", "Ag", "Ag", "Ag", "Ag", "Ag", "Ag", "Ag", "Ag", "Ag", "Ag", "Ag"], "positions_angstrom": [[-9.721, -2.942, 5.5], [-3.239, 0.01, 5.5], [-9.721, 0.01, 5.5], [-3.239, -2.942, 5.5], [-6.48, -2.95, 6.844], [-6.48, -5.902, 6.844], [-6.48, 0.002, 6.844], [-6.48, 2.954, 6.844], [-9.721, -1.46, 6.58], [-3.239, 1.492, 6.58], [-9.721, 1.492, 6.58], [-3.239, -1.46, 6.58], [-5.279, 4.436, 6.556], [-5.279, 1.484, 6.556], [-5.279, -4.42, 6.556], [-5.279, -1.468, 6.556], [-7.681, -1.468, 6.554], [-7.681, -4.42, 6.554], [-7.681, 1.484, 6.554], [-7.681, 4.436, 6.554], [-9.721, -2.95, 8.021], [-3.239, 0.001, 8.021], [-9.721, 0.001, 8.021], [-9.721, 2.953, 8.021], [-6.482, -2.95, 8.69], [-6.482, -5.902, 8.69], [-6.482, 0.002, 8.69], [-6.482, 2.953, 8.69], [-3.241, 2.952, 9.963], [-3.241, -0.0, 9.963], [-9.723, -0.0, 9.963], [-3.241, -2.952, 9.963], [-6.482, -1.476, 9.963], [-6.482, -4.428, 9.963], [-6.482, 1.476, 9.963], [-6.482, 4.428, 9.963], [-8.454, -1.476, 9.963], [-1.972, 1.476, 9.963], [-8.454, 1.476, 9.963], [-1.972, -1.476, 9.963], [-10.991, -1.476, 9.963], [-4.509, 1.476, 9.963], [-10.991, 1.476, 9.963], [-4.509, -1.476, 9.963], [-6.482, -2.95, 11.28], [-6.483, -5.903, 11.28], [-6.482, 0.0, 11.279], [-6.482, 2.951, 11.28], [-3.243, 2.947, 12.008], [-3.242, -0.005, 12.009], [-9.729, -0.005, 12.01], [-9.729, 2.947, 12.009], [-6.486, -2.941, 13.111], [-6.486, -5.899, 13.11], [-6.486, 0.008, 13.109], [-6.485, 2.954, 13.11], [-9.73, -1.425, 13.344], [-3.239, 1.526, 13.31], [-9.735, 1.526, 13.311], [-3.243, -1.425, 13.344], [-5.267, 4.428, 13.419], [-5.263, 1.477, 13.418], [-5.268, -4.424, 13.419], [-5.264, -1.472, 13.42], [-7.708, -1.472, 13.422], [-7.704, -4.424, 13.42], [-7.709, 1.477, 13.419], [-7.705, 4.427, 13.419], [-9.726, -2.953, 14.553], [-3.234, 0.009, 14.54], [-9.74, 0.008, 14.543], [-3.25, -2.953, 14.553], [-12.978, 1.758, 16.486], [-10.889, 3.733, 16.469], [-15.08, -0.194, 16.506], [-10.876, -0.194, 16.503], [-8.581, 1.776, 16.447], [-12.978, -2.142, 16.504], [-15.066, 3.734, 16.468], [-12.978, 5.7, 16.523], [-17.376, 1.776, 16.448], [-15.161, 1.774, 18.505], [-12.981, 3.722, 18.502], [-10.814, 5.707, 18.492], [-12.982, -0.189, 18.511], [-10.803, 1.772, 18.506], [-8.674, 3.736, 18.499], [-10.807, -2.166, 18.499], [-8.665, -0.196, 18.492], [-6.501, 1.781, 18.499], [-12.983, 1.771, 20.583], [-10.822, 3.739, 20.583], [-15.144, -0.196, 20.583], [-10.822, -0.196, 20.583], [-8.662, 1.771, 20.583], [-12.983, -2.164, 20.583], [-15.144, 3.739, 20.583], [-12.983, 5.707, 20.583], [-17.304, 1.771, 20.583], [-15.144, 1.771, 22.62], [-12.983, 3.739, 22.62], [-10.822, 5.707, 22.62], [-12.983, -0.196, 22.62], [-10.822, 1.771, 22.62], [-8.662, 3.739, 22.62], [-10.822, -2.164, 22.62], [-8.662, -0.196, 22.62], [-6.501, 1.771, 22.62]]}, "structure_relaxed_by_DFT": {"cell_angstrom": [[-6.482, 5.904, 0.0], [-6.482, -5.904, 0.0], [0.0, 0.0, 41.06]], "elements": ["O", "O", "O", "O", "Ti", "Ti", "Ti", "Ti", "Ti", "Ti", "Ti", "Ti", "O", "O", "O", "O", "O", "O", "O", "O", "O", "O", "O", "O", "O", "O", "O", "O", "Ti", "Ti", "Ti", "Ti", "Ti", "Ti", "Ti", "Ti", "O", "O", "O", "O", "O", "O", "O", "O", "O", "O", "O", "O", "O", "O", "O", "O", "Ti", "Ti", "Ti", "Ti", "Ti", "Ti", "Ti", "Ti", "O", "O", "O", "O", "O", "O", "O", "O", "O", "O", "O", "O", "O", "O", "O", "O", "Ti", "Ti", "Ti", "Ti", "Ti", "Ti", "Ti", "Ti", "O", "O", "O", "O", "O", "O", "O", "O", "O", "O", "O", "O", "O", "O", "O", "O", "Ti", "Ti", "Ti", "Ti", "Ti", "Ti", "Ti", "Ti", "O", "O", "O", "O", "O", "O", "O", "O", "O", "O", "O", "O", "O", "O", "O", "O", "Ti", "Ti", "Ti", "Ti", "Ti", "Ti", "Ti", "Ti", "O", "O", "O", "O", "O", "O", "O", "O", "O", "O", "O", "O", "O", "O", "O", "O", "Ti", "Ti", "Ti", "Ti", "Ti", "Ti", "Ti", "Ti", "O", "O", "O", "O", "O", "O", "O", "O", "O", "O", "O", "O", "Ag", "Ag", "Ag", "Ag", "Ag", "Ag", "Ag", "Ag", "Ag", "Ag", "Ag", "Ag", "Ag", "Ag", "Ag", "Ag", "Ag", "Ag", "Ag", "Ag", "Ag", "Ag", "Ag", "Ag", "Ag", "Ag", "Ag", "Ag", "Ag", "Ag", "Ag", "Ag", "Ag", "Ag", "Ag", "Ag"], "positions_angstrom": [[-9.73, -3.014, 5.476], [-3.248, -0.062, 5.476], [-9.73, -0.062, 5.476], [-9.73, 2.89, 5.476], [-6.489, -3.013, 6.969], [-0.007, -0.062, 6.969], [-6.489, -0.062, 6.969], [-6.489, 2.89, 6.969], [-9.73, -1.54, 6.539], [-3.248, 1.411, 6.539], [-9.73, 1.411, 6.539], [-9.73, 4.363, 6.539], [-11.751, -1.537, 6.63], [-5.269, 1.415, 6.63], [-11.751, 1.415, 6.63], [-11.751, 4.366, 6.63], [-7.709, -1.537, 6.63], [-1.227, 1.415, 6.63], [-7.709, 1.415, 6.63], [-7.709, 4.366, 6.63], [-9.73, -3.012, 8.025], [-3.248, -0.06, 8.025], [-9.73, -0.06, 8.025], [-9.73, 2.892, 8.025], [-6.49, -3.012, 21.788], [-0.008, -0.059, 21.789], [-6.49, -0.059, 21.788], [-6.49, 2.893, 21.788], [-9.731, -3.012, 23.084], [-3.249, -0.06, 23.086], [-9.73, -0.06, 23.085], [-9.731, 2.892, 23.084], [-6.49, -1.534, 22.957], [-0.008, 1.417, 22.958], [-6.49, 1.416, 22.958], [-6.49, 4.367, 22.957], [-8.443, -1.535, 23.074], [-1.961, 1.417, 23.076], [-8.443, 1.417, 23.074], [-8.443, 4.368, 23.076], [-11.018, -1.535, 23.076], [-4.537, 1.417, 23.074], [-11.019, 1.417, 23.076], [-11.018, 4.369, 23.074], [-6.49, -3.01, 24.354], [-0.008, -0.06, 24.354], [-6.49, -0.059, 24.352], [-6.49, 2.893, 24.352], [-9.73, -3.011, 25.046], [-3.248, -0.06, 25.044], [-9.732, -0.06, 25.044], [-9.732, 2.893, 25.046], [-6.49, -3.003, 26.145], [-0.008, -0.061, 26.144], [-6.49, -0.058, 26.146], [-6.49, 2.885, 26.144], [-9.738, -1.535, 26.399], [-3.237, 1.417, 26.39], [-9.743, 1.417, 26.39], [-9.723, 4.369, 26.4], [-11.747, -1.538, 26.478], [-5.26, 1.416, 26.477], [-11.748, 1.419, 26.48], [-11.743, 4.37, 26.477], [-7.719, -1.534, 26.477], [-1.232, 1.419, 26.481], [-7.72, 1.416, 26.477], [-7.715, 4.366, 26.479], [-9.729, -3.013, 27.589], [-3.235, -0.057, 27.571], [-9.746, -0.057, 27.572], [-9.733, 2.89, 27.59], [-3.248, -3.012, 18.547], [3.233, -0.06, 18.548], [-3.248, -0.06, 18.548], [-3.249, 2.892, 18.547], [-6.49, -3.012, 19.741], [-0.008, -0.06, 19.741], [-6.49, -0.06, 19.741], [-6.49, 2.892, 19.741], [-3.249, -1.55, 19.799], [3.233, 1.401, 19.799], [-3.248, 1.401, 19.799], [-3.249, 4.354, 19.799], [-5.23, -1.535, 19.816], [1.251, 1.416, 19.816], [-5.23, 1.416, 19.816], [-5.23, 4.368, 19.816], [-7.749, -1.535, 19.816], [-1.267, 1.416, 19.816], [-7.749, 1.416, 19.816], [-7.749, 4.368, 19.816], [-3.249, -3.01, 21.101], [3.233, -0.058, 21.1], [-3.248, -0.058, 21.1], [-3.249, 2.894, 21.101], [-0.008, -3.011, 15.285], [6.474, -0.06, 15.285], [-0.008, -0.06, 15.285], [-0.008, 2.892, 15.285], [-3.249, -3.012, 16.49], [3.233, -0.06, 16.489], [-3.248, -0.06, 16.489], [-3.249, 2.892, 16.49], [-0.008, -1.536, 16.556], [6.474, 1.416, 16.556], [-0.008, 1.416, 16.556], [-0.008, 4.368, 16.556], [-1.971, -1.535, 16.558], [4.51, 1.417, 16.558], [-1.971, 1.417, 16.558], [-1.971, 4.369, 16.558], [-4.526, -1.535, 16.558], [1.956, 1.417, 16.558], [-4.526, 1.417, 16.558], [-4.526, 4.369, 16.558], [-0.008, -3.011, 17.828], [6.474, -0.059, 17.828], [-0.008, -0.059, 17.828], [-0.008, 2.893, 17.828], [3.233, -3.013, 12.024], [9.715, -0.061, 12.024], [3.233, -0.061, 12.024], [3.233, 2.891, 12.024], [-0.008, -3.012, 13.368], [6.474, -0.06, 13.368], [-0.008, -0.06, 13.369], [-0.008, 2.892, 13.368], [3.233, -1.546, 13.22], [9.715, 1.406, 13.22], [3.233, 1.406, 13.22], [3.233, 4.358, 13.22], [1.252, -1.536, 13.296], [7.734, 1.416, 13.296], [1.252, 1.416, 13.296], [1.252, 4.367, 13.296], [-1.267, -1.536, 13.296], [5.215, 1.416, 13.296], [-1.267, 1.416, 13.296], [-1.267, 4.367, 13.296], [3.233, -3.01, 14.578], [9.715, -0.058, 14.579], [3.233, -0.058, 14.579], [3.233, 2.894, 14.578], [6.475, -3.013, 8.762], [12.956, -0.061, 8.762], [6.475, -0.061, 8.761], [6.475, 2.891, 8.762], [3.233, -3.013, 9.854], [9.715, -0.061, 9.854], [3.233, -0.061, 9.854], [3.233, 2.891, 9.854], [6.473, -1.536, 10.15], [12.955, 1.415, 10.15], [6.473, 1.415, 10.15], [6.473, 4.367, 10.15], [4.521, -1.536, 10.017], [11.002, 1.416, 10.017], [4.521, 1.416, 10.017], [4.521, 4.367, 10.017], [1.947, -1.536, 10.016], [8.428, 1.416, 10.016], [1.947, 1.416, 10.016], [1.947, 4.367, 10.016], [6.474, -3.012, 11.322], [12.956, -0.061, 11.322], [6.475, -0.06, 11.322], [6.474, 2.891, 11.322], [-12.977, 1.747, 29.501], [-10.905, 3.718, 29.495], [-15.08, -0.193, 29.537], [-10.875, -0.193, 29.535], [-8.558, 1.793, 29.481], [-12.977, -2.132, 29.515], [-15.05, 3.718, 29.496], [-12.978, 5.702, 29.538], [-17.397, 1.793, 29.48], [-15.16, 1.774, 31.498], [-12.978, 3.725, 31.491], [-10.808, 5.709, 31.477], [-12.978, -0.191, 31.501], [-10.796, 1.774, 31.497], [-8.676, 3.737, 31.495], [-10.798, -2.166, 31.495], [-8.666, -0.194, 31.477], [-6.496, 1.783, 31.491], [-12.978, 1.772, 33.519], [-10.818, 3.74, 33.519], [-15.139, -0.196, 33.519], [-10.818, -0.196, 33.519], [-8.657, 1.772, 33.519], [-12.978, -2.164, 33.519], [-15.139, 3.74, 33.519], [-12.978, 5.708, 33.519], [-17.3, 1.772, 33.519], [-15.139, 1.772, 35.557], [-12.978, 3.74, 35.557], [-10.818, 5.708, 35.557], [-12.978, -0.196, 35.557], [-10.818, 1.772, 35.557], [-8.657, 3.74, 35.557], [-10.818, -2.164, 35.557], [-8.657, -0.196, 35.557], [-6.496, 1.772, 35.557]]}, "notes_on_the_results": {"warnings": ["The energies of rutile's (110) slabs swing between odd and even numbers of layers. The work to part is 0.75 J/m² on six layers and 0.83 on seven, and thicker slabs weren't tried under this film."], "why_null": "work_to_part_before_sides_relax_J_per_m2, work_to_part_by_PET_MAD_J_per_m2 and given_back_as_sides_relax_J_per_m2 weren't calculated for the slabs that give the work to part. Values of electron_barrier_with_HSE06_edges_eV and barrier_range_over_the_middle_atoms_eV that aren't known to be sound are left out."}, "run_times": ["search of a film's placings with PET-MAD (108 atoms): 75 s on 16 vCPUs (AMD EPYC).", "r²SCAN+rVV10 relaxation of a slab, 5 runs (36 to 108 atoms): 37 to 398 s each on 16 vCPUs (AMD EPYC, Intel Xeon).", "r²SCAN+rVV10 relaxation of a joined cell (180 atoms): 528 s on 16 vCPUs (AMD EPYC).", "r²SCAN+rVV10 relaxation of a bare slab, 4 runs (144 to 168 atoms): 87 to 277 s each on 16 vCPUs (AMD EPYC).", "r²SCAN+rVV10 relaxation of a bare film in the DFT code, 4 runs (36 atoms): 28 to 129 s each on 16 vCPUs (AMD EPYC, Intel Xeon).", "r²SCAN+rVV10 relaxation of a joined cell (204 atoms): 409 s on 32 vCPUs (AMD EPYC)."]}